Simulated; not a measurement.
{"formula": "LiAg(BF4)2", "space_group": "P-3m1", "property": "orbital make-up of the electronic states", "method": {"name": "r²SCAN, with Löwdin's projections of the states", "program": "our DFT code", "known_error": "In our tests on 61 crystals, our DFT code and VASP agreed within 0.05 eV on a centre and 1 point on a share nine times in ten, but another choice of orbitals often changes a share by 10 to 60% of itself, and typically moves a centre by 0.1 eV, or by 0.3 for an early metal's d and 0.7 for a metal's p."}, "notes": ["Our DFT code projects the states on free atoms' orbitals, made orthogonal by Löwdin's method, and our own script averages over energy, so counts and shares are approximate.", "A shell's centre is the mean energy of the middle 80% of its filled states, over all its element's atoms, and its marks are the means around their 10% and 90% points. Its count includes its share of the bonds, so a formally empty shell has one too.", "What a shell has below the lowest energy that is counted, as in the 2s bands of N, O and F, is left out, so its count can be short.", "Energies are from the valence-band top, and states are counted down to −12 eV. A shell may have gaps between its marks, so its centre is a mean and needn't be a level. Weight in a distant band can pull a mark far out, and the centre too.", "The shares of the highest filled and the lowest empty state are means over any states that are degenerate with them. Those within 0.3 eV can differ, since a flatter band nearby can outweigh that state.", "The remaining notes are on the crystal's structure and ground state.", "r²SCAN puts Cu's and Ag's filled d levels too high, so such a compound's gap is typically 1 to 2 eV too narrow, and can close."], "caution": "Some of these results are doubtful; see the notes after them.", "structure": {"cell": {"a": 5.011, "c": 6.569}, "sites": [["Li", "1a", 0, 0, 0], ["Ag", "1b", 0, 0, 0.5], ["B", "2d", "1/3", "2/3", 0.2612], ["F", "2d", "1/3", "2/3", 0.473], ["F", "6i", 0.1809, 0.8191, 0.1897]], "relaxed_in": "r²SCAN", "starting_structure": "a calculated one from the Alexandria database"}, "values": {"filled_shells": {"Ag 4d": {"electrons_per_atom": 10.0, "centre_eV": -0.23, "lower_mark_eV": -1.2, "upper_mark_eV": 0.0}, "B 2p": {"electrons_per_atom": 0.8, "centre_eV": -6.48, "lower_mark_eV": -6.9, "upper_mark_eV": -5.4}, "F 2p": {"electrons_per_atom": 5.6, "centre_eV": -4.24, "lower_mark_eV": -7.2, "upper_mark_eV": -2.5}}, "shares_within_0.3_eV_of_the_valence_band_top_percent": {"Ag 4d": 91, "F 2p": 8}, "shares_within_0.3_eV_of_the_conduction_band_bottom_percent": {"F 2p": 5, "the rest": 95}, "shares_of_the_highest_filled_state_percent": {"Ag 4d": 89, "F 2p": 11}, "shares_of_the_lowest_empty_state_percent": {"F 2p": 3, "the rest": 97}}, "ground_state": {"method": "r²SCAN", "program": "our DFT code", "energy_above_hull_meV_per_atom": 4, "magnetic_order": "none"}, "notes_on_the_results": {"notes": ["The rest of the states lies in shells that aren't named, such as most elements' outer s, or in no orbital, as between the atoms. At the conduction-band bottom it is so large that the named shells are a poor description. Most metals' empty p shells aren't projected on, so their neighbours' counts and shares take in part of that weight."]}, "run_times": {"this_property": ["Our DFT code, r²SCAN single point with density of states (12 atoms, 144 k-points, 1,521-point k-mesh for the density of states): 11 s on 16 vCPUs (Intel Xeon)."]}}